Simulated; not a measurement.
{"formula": "Cu4TiS4", "space_group": "I-42m", "property": "Seebeck coefficient against doping and temperature", "of": {"carriers": "holes"}, "method": {"name": "Boltzmann equation at a constant relaxation time, on HSE06's bands with spin–orbit coupling, as our own script fitted them to its levels and r²SCAN's", "program": "The DFT code and BoltzTraP2 26.3.1"}, "notes": ["BoltzTraP2 interpolated the bands from 161 k-points that symmetry leaves distinct, and misses further points near the edges by about 1 meV.", "Each mass is that of one parabolic band with as many holes and the same conductivity or Seebeck coefficient.", "The values without an axis are for grains of all orientations side by side.", "While one sign of carrier conducts, the coefficient depends on how the relaxation time changes with energy, and not on its length. The second set of values has scattering in proportion to the density of states, which in doped crystals missed measurements by more, nearly always falling short, and sometimes had the wrong sign.", "Doping only moves the Fermi level in the static crystal's bands, which is crude at 10²¹ per cm³. Phonon drag and polarons are left out, and whether the crystal can be so doped or so heated isn't calculated.", "The remaining notes are on the crystal's structure and ground state.", "r²SCAN puts Cu's and Ag's filled d levels too high, so such a compound's gap is typically 0.6 to 1.1 eV too narrow, and can close."], "caution": "Some of these results are doubtful; see the notes after them.", "structure": {"cell": {"a": 5.414, "c": 10.552}, "sites": [["Cu", "4c", 0, 0.5, 0], ["Cu", "4e", 0, 0, 0.2585], ["Ti", "2a", 0, 0, 0], ["S", "8i", 0.2442, 0.2442, 0.1253]], "relaxed_in": "r²SCAN", "starting_structure": "a calculated one from the Materials Project"}, "values": {"net_doping_per_cm3": [1e+18, 1e+19, 1e+20, 1e+21], "seebeck_coefficient_microvolt_per_K": {"300 K": [654, 457, 264, 110], "600 K": [757, 559, 363, 179], "900 K": [811, 613, 415, 223]}, "seebeck_coefficient_with_scattering_by_density_of_states_microvolt_per_K": {"300 K": [588, 390, 200, 61], "600 K": [688, 490, 294, 114], "900 K": [751, 552, 355, 168]}, "seebeck_coefficient_by_axis_microvolt_per_K": {"a": {"300 K": [653, 455, 262, 103], "600 K": [751, 552, 356, 171], "900 K": [806, 607, 410, 218]}, "c": {"300 K": [661, 463, 273, 138], "600 K": [784, 586, 390, 206], "900 K": [831, 633, 435, 240]}}, "conductivity_over_relaxation_time_1e18_per_ohm_m_s": {"300 K": [0.018, 0.18, 1.7, 15], "600 K": [0.014, 0.14, 1.3, 12], "900 K": [0.011, 0.11, 1.0, 9.6]}, "conductivity_over_relaxation_time_by_axis_1e18_per_ohm_m_s": {"a": {"300 K": [0.022, 0.22, 2.1, 18], "600 K": [0.016, 0.16, 1.6, 14], "900 K": [0.012, 0.12, 1.2, 11]}, "c": {"300 K": [0.0093, 0.092, 0.9, 8.1], "600 K": [0.0082, 0.082, 0.82, 8.0], "900 K": [0.0072, 0.072, 0.71, 6.9]}}, "fermi_level_below_the_valence_band_top_eV": {"300 K": [-0.13, -0.07, -0.01, 0.08], "600 K": [-0.33, -0.21, -0.09, 0.05], "900 K": [-0.56, -0.38, -0.2, -0.01]}, "conductivity_mass_in_electron_masses": {"300 K": [1.6, 1.6, 1.6, 1.9], "600 K": [2.1, 2.1, 2.1, 2.4], "900 K": [2.7, 2.7, 2.7, 2.9]}, "seebeck_mass_in_electron_masses": {"300 K": [3.5, 3.5, 3.5, 4.0], "600 K": [3.9, 3.9, 3.9, 4.0], "900 K": [3.9, 3.9, 3.9, 3.9]}, "highest_power_factor_over_relaxation_time_1e10_W_per_m_K2_s": {"300 K": 18, "600 K": 38, "900 K": 48}, "doping_at_that_power_factor_per_cm3": {"300 K": 9e+20, "600 K": 1e+21, "900 K": 1e+21}, "seebeck_coefficient_at_that_power_factor_microvolt_per_K": {"300 K": 118, "600 K": 179, "900 K": 223}, "gap_of_these_bands_eV": 2.38}, "ground_state": {"method": "r²SCAN", "program": "dft", "energy_above_hull_meV_per_atom": 0, "magnetic_order": "none"}, "notes_on_the_results": {"notes": ["The bands are r²SCAN's, corrected by a fit to HSE06's own levels at 36 k-points. Near the edges the fit misses a point that is left out of it by about 5 meV, on average.", "The bands have a gap of 2.38 eV, against a gap of 1.58 eV in r²SCAN with spin–orbit coupling.", "Within 0.3 eV of their top, the valence bands have maxima at a point near k = (0.43, 0.43, 0) (4 valleys), at Γ (one valley, 0.17 eV lower), at Γ (one valley, 0.23 eV lower) and at Γ (one valley, 0.30 eV lower). Here k is in the reciprocal axes of the conventional cell. Valleys with a barrier of under 15 meV between them count as one.", "The highest power factor is sought among the dopings of 10¹⁷ to 10²¹ per cm³ that give the coefficient the carriers' own sign, and leave the Fermi level within 0.5 eV of the gap. At 600 and 900 K it is still rising at one of those limits."], "on_the_method": {"known_error": "In our only tests with gaps over 1 eV in r²SCAN, on three oxides and TiCoSb, whose gaps reach 2.2 eV, it fell short of all 14 measured coefficients, typically by a third."}}, "run_times": {"this_property": ["r²SCAN+SOC single point with band energies, 4 runs (9 atoms, 75 k-points): from 16 s (bands at 30 k-points) to 31 s (bands at 69 k-points) on 16 vCPUs (AMD EPYC), summing to 88 s.", "r²SCAN+SOC single point with band energies, 3 runs (9 atoms, 75 k-points): from 20 s (bands at 6 k-points) to 34 s (bands at 15 k-points) on 4 vCPUs (AMD EPYC), summing to 75 s.", "Gaussian-process model of a hybrid's correction to the bands, 3 runs: 1 to 2 s each on 4 vCPUs (AMD EPYC), summing to 5 s.", "HSE06+SOC single point with band energies, 2 runs (9 atoms, 3×3×3 k-mesh, light settings): 2.2 min (bands at 12 k-points) and 3.6 min (bands at 18 k-points) on 16 vCPUs (AMD EPYC).", "BoltzTraP2, band interpolation and Boltzmann transport (9 atoms, 24 bands, 161 irreducible k-points): 9 s on 4 vCPUs (AMD EPYC).", "BoltzTraP2, band interpolation and search for valleys (9 atoms, 24 bands, 161 irreducible k-points): 4 s on 4 vCPUs (AMD EPYC).", "Together these used 2.0 vCPU-hours."]}}